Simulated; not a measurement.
{"material": "amorphous SiO₂/largely crystalline HfO₂ with an oxide layer of 75% Ra and 25% Y", "family": "dipole layers between amorphous silica and largely crystalline hafnia", "design": {"dopant": "Ra", "codopant": "Y", "share": 25}, "added_cations_1e14_per_cm2": {"Ra": 5.44, "Y": 1.81}, "method": "Learned potentials made this structure. NEP89 quenched the two films, and PET-MAD relaxed them, and then, with every mass set to 25 u, melted the middle of the stack at 5000 K, held it at 3200 K for 4.5 ps, cooled it to 1400 K in 9 ps and then to 100 K, and relaxed it. r²SCAN at 500 eV (PAW, Γ point, dipole correction) then relaxed it for up to 12 steps, towards 0.12 eV/Å. Atoms tagged 0 stayed where the potentials put them, and those tagged 2 moved as one body. The undoped stacks' and crystalline oxides' values were calculated beforehand in the DFT code, with the same PAW files. A threshold shift is the vacuum step of a blank, which is the same stack with a layer of HfO₂, less this stack's.", "check_against_measurements": "This method missed its check: for six elements, differences between mean shifts were 0.32 V off, where 0.25 was allowed and predicting no change gives 0.44. That supports a large change's direction, and not its size. The other quantities are unchecked. No measured shift was compared for Ra. Measured with Y alone, in other stacks: −0.14 V for 0.1 nm of its oxide, and −0.22 V for 0.7 nm (Zheng et al., IEEE Transactions on Electron Devices, 2022).", "limits": "There is no silicon channel, gate metal or fixed charge, and the layer was put at the interface by hand. The potentials have no explicit long-range electrostatics. PET-MAD's energies favour large dipoles more than r²SCAN's do, so it probably exaggerates differences between layers. The slab's free faces can set its gap. The melt's height is fixed by an assumed volume for each oxide, which the added thickness mostly repeats.", "note": "This is one small glass. Its step scatters from glass to glass by 0.6 to 1.2 V, depending on the layer, so only the mean of many is a prediction. A state's shares are as the DFT code divides it among the atoms, and another division would give other shares.", "zero_of_the_shifts": "The blank only adds HfO₂ to HfO₂, which should shift nothing, yet its vacuum step lies 0.26 ± 0.05 V from that of the stack with no layer, for an unknown cause. So the zero of these shifts is unsure by about that much, and those from the blank were mostly more negative than the measured ones.", "threshold_shift_of_all_cells_V": {"mean": -0.952, "standard_error": 0.089, "cells": 128, "mean_from_the_stack_with_no_layer": -0.687}, "r2SCAN": {"vacuum_step_hafnia_less_silica_eV": -0.523, "slab_gap_eV": 4.105, "highest_filled_state_shares": {"O": 0.94, "Si": 0.0, "Hf": 0.03, "Y": 0.01, "Ra": 0.02}, "lowest_empty_state_shares": {"O": 0.63, "Si": 0.18, "Hf": 0.08, "Y": 0.02, "Ra": 0.09}, "threshold_shift_V": -0.647, "largest_force_left_eV_per_angstrom": 0.339, "dopants": {"Ra": {"effective_coordination_number": 6.02, "oxygen_bond_angstrom": 2.816, "share_of_its_oxygens_on_Si": 0.34, "share_of_its_oxygens_on_Hf": 0.69}, "Y": {"effective_coordination_number": 5.66, "oxygen_bond_angstrom": 2.274, "share_of_its_oxygens_on_Si": 0.09, "share_of_its_oxygens_on_Hf": 0.91}}, "Si_O_Si_bridges": 46, "oxygens_on_one_Si": 4, "O_O_bonds": 0}, "structure_from_the_learned_potentials": {"cell_angstrom": [10.5, 10.5, 30.0], "elements": "O O O O O Si Si O O O O O O O Si O O Si O O O Si Si Si Si O O Si O O O Si O Si O O O O O O O Si O O O Si O Si O O Si Si O O Si O Si O O Si Si O O O Si O Si O O Si O Si Hf Hf Hf Hf Hf O O O O Hf O O Hf O Hf Hf Hf O O O O Hf O Hf O O O O O O O O O O O O O O O Hf Hf O Hf O Hf O O O Hf O Hf O O O O Hf O Hf O Hf Hf Hf O O O O O O O O O Hf Y Ra O O O O O O O Ra Ra Ra O O Ra Y Ra", "tags": "11101111001111100001111010001011000001101101100001000001001011000110000121212121212221212211122211122221221121121221221211112211111121221221221111111111111111111", "positions_angstrom": [[5.138, 7.165, 11.581], [2.661, 7.925, 10.64], [2.149, 4.716, 10.18], [6.349, 4.383, 5.857], [6.961, 9.041, 9.337], [3.616, 7.521, 11.889], [2.152, 4.761, 11.82], [7.567, 7.903, 11.615], [3.03, 7.819, 6.21], [0.044, 4.913, 8.588], [5.554, 9.915, 13.966], [0.124, 1.686, 11.819], [10.399, 0.413, 9.902], [6.994, 5.145, 11.669], [3.988, 10.17, 13.706], [4.617, 9.996, 6.378], [5.6, 1.878, 5.864], [1.66, 4.864, 8.644], [2.139, 3.711, 7.612], [2.937, 6.129, 12.379], [0.684, 9.744, 12.365], [6.878, 3.516, 11.481], [2.494, 9.089, 9.521], [7.954, 4.515, 6.122], [6.584, 6.641, 11.125], [3.749, 8.804, 8.558], [10.024, 2.492, 7.543], [2.183, 3.877, 5.991], [6.574, 3.08, 9.95], [4.959, 3.397, 7.937], [3.156, 0.04, 15.049], [9.144, 1.705, 11.012], [3.728, 3.622, 5.561], [8.817, 10.15, 6.258], [9.662, 0.844, 5.526], [1.021, 2.878, 5.396], [1.15, 9.013, 8.556], [5.628, 2.934, 12.377], [6.556, 6.506, 9.506], [2.187, 6.271, 8.049], [0.83, 4.721, 12.666], [4.188, 2.329, 11.864], [5.723, 0.973, 8.336], [9.434, 8.566, 10.074], [2.316, 10.486, 10.392], [6.803, 7.678, 8.408], [1.872, 5.429, 5.582], [10.202, 9.527, 9.04], [5.679, 7.827, 7.239], [3.805, 0.978, 12.68], [5.149, 3.364, 6.309], [10.038, 2.383, 5.915], [9.385, 9.998, 7.759], [8.171, 4.303, 7.737], [5.798, 0.552, 6.754], [4.251, 2.096, 10.258], [9.48, 3.697, 8.485], [8.848, 3.365, 5.375], [9.218, 2.86, 9.851], [4.233, 8.568, 7.044], [7.99, 9.152, 10.602], [8.148, 2.628, 12.035], [7.244, 10.468, 6.374], [8.555, 5.945, 5.605], [9.135, 7.288, 6.324], [3.069, 3.438, 12.233], [5.375, 2.367, 9.106], [8.223, 7.359, 7.683], [0.26, 7.228, 6.502], [1.817, 6.752, 6.537], [8.934, 8.699, 5.523], [0.911, 0.296, 11.24], [0.975, 1.225, 24.188], [4.672, 4.724, 20.478], [3.569, 2.975, 23.104], [7.076, 10.059, 18.077], [8.818, 6.475, 23.08], [3.818, 4.167, 18.712], [2.453, 4.724, 22.808], [5.27, 3.356, 15.872], [7.698, 4.726, 22.796], [9.656, 4.846, 16.783], [4.94, 2.979, 24.577], [7.382, 9.969, 24.614], [6.234, 1.223, 24.2], [6.993, 0.601, 19.96], [3.57, 6.477, 23.101], [8.097, 2.333, 19.324], [8.816, 9.975, 23.079], [2.126, 2.972, 24.625], [1.085, 4.99, 19.701], [9.052, 2.992, 20.98], [8.804, 4.231, 18.705], [6.235, 4.725, 24.197], [10.184, 2.974, 24.555], [0.979, 4.722, 24.19], [0.879, 4.038, 16.597], [6.132, 3.132, 19.897], [1.712, 0.296, 17.668], [4.979, 1.231, 22.618], [4.98, 8.225, 22.617], [7.383, 6.475, 24.611], [2.125, 6.475, 24.617], [4.074, 9.998, 20.929], [7.699, 8.224, 22.793], [10.227, 1.228, 22.599], [9.669, 6.595, 18.056], [8.228, 4.075, 15.604], [10.227, 8.229, 22.6], [7.787, 9.47, 16.112], [9.682, 1.348, 18.669], [6.236, 8.222, 24.195], [5.284, 2.977, 17.82], [7.383, 2.976, 24.613], [0.978, 8.226, 24.188], [5.91, 6.269, 20.354], [3.568, 9.978, 23.1], [4.939, 9.978, 24.572], [9.828, 6.375, 15.466], [2.124, 9.976, 24.621], [10.313, 0.193, 17.08], [3.522, 6.457, 20.936], [6.479, 5.028, 15.818], [6.353, 8.488, 19.148], [10.186, 6.476, 24.555], [4.939, 6.476, 24.577], [3.376, 8.402, 18.788], [4.695, 8.086, 20.302], [9.058, 9.276, 18.27], [3.407, 9.71, 17.06], [8.945, 6.496, 20.836], [9.871, 4.807, 20.456], [8.816, 2.976, 23.08], [5.123, 1.253, 20.52], [2.451, 1.227, 22.805], [10.227, 4.723, 22.602], [7.005, 1.711, 17.608], [2.454, 8.229, 22.807], [4.977, 4.73, 22.618], [6.204, 4.852, 17.819], [10.183, 9.981, 24.554], [7.698, 1.224, 22.802], [3.817, 2.869, 21.058], [9.133, 7.921, 16.58], [5.809, 8.239, 15.416], [0.643, 8.279, 20.057], [5.367, 9.926, 17.011], [7.288, 6.87, 16.647], [8.188, 0.234, 11.096], [9.844, 1.316, 15.607], [0.274, 8.935, 16.112], [4.285, 1.375, 18.695], [5.554, 6.245, 14.65], [0.676, 7.529, 13.564], [7.351, 1.458, 14.687], [1.266, 2.504, 14.392], [3.654, 8.06, 16.056], [3.466, 8.73, 12.982], [1.677, 2.304, 19.558], [7.443, 6.443, 18.912], [2.643, 5.967, 17.266]]}, "structure_after_r2SCAN": {"cell_angstrom": [10.5, 10.5, 30.0], "elements": "O O O O O Si Si O O O O O O O Si O O Si O O O Si Si Si Si O O Si O O O Si O Si O O O O O O O Si O O O Si O Si O O Si Si O O Si O Si O O Si Si O O O Si O Si O O Si O Si Hf Hf Hf Hf Hf O O O O Hf O O Hf O Hf Hf Hf O O O O Hf O Hf O O O O O O O O O O O O O O O Hf Hf O Hf O Hf O O O Hf O Hf O O O O Hf O Hf O Hf Hf Hf O O O O O O O O O Hf Y Ra O O O O O O O Ra Ra Ra O O Ra Y Ra", "tags": "11101111001111100001111010001011000001101101100001000001001011000110000121212121212221212211122211122221221121121221221211112211111121221221221111111111111111111", "positions_angstrom": [[5.04, 7.146, 11.538], [2.595, 7.83, 10.572], [2.15, 4.654, 10.156], [6.349, 4.383, 5.857], [6.944, 9.052, 9.305], [3.493, 7.426, 11.867], [2.079, 4.654, 11.805], [7.491, 7.906, 11.585], [3.03, 7.819, 6.21], [0.044, 4.913, 8.588], [5.344, 9.708, 13.905], [0.088, 1.64, 11.802], [10.399, 0.407, 9.865], [6.917, 5.135, 11.658], [3.806, 10.057, 13.648], [4.617, 9.996, 6.378], [5.6, 1.878, 5.864], [1.66, 4.864, 8.644], [2.139, 3.711, 7.612], [2.825, 6.036, 12.339], [0.624, 9.674, 12.329], [6.824, 3.497, 11.501], [2.483, 9.058, 9.531], [7.954, 4.515, 6.122], [6.5, 6.634, 11.117], [3.749, 8.804, 8.558], [10.024, 2.492, 7.543], [2.183, 3.877, 5.991], [6.548, 3.075, 9.955], [4.959, 3.397, 7.937], [2.964, -0.065, 14.983], [9.111, 1.725, 11.022], [3.728, 3.622, 5.561], [8.817, 10.15, 6.258], [9.662, 0.844, 5.526], [1.021, 2.878, 5.396], [1.15, 9.013, 8.556], [5.571, 2.883, 12.372], [6.52, 6.509, 9.492], [2.187, 6.271, 8.049], [0.713, 4.6, 12.566], [4.13, 2.265, 11.866], [5.723, 0.973, 8.336], [9.398, 8.56, 10.042], [2.295, 10.443, 10.405], [6.803, 7.678, 8.408], [1.872, 5.429, 5.582], [10.202, 9.527, 9.04], [5.679, 7.827, 7.239], [3.725, 0.899, 12.644], [5.149, 3.364, 6.309], [10.038, 2.383, 5.915], [9.385, 9.998, 7.759], [8.171, 4.303, 7.737], [5.798, 0.552, 6.754], [4.227, 2.06, 10.248], [9.48, 3.697, 8.485], [8.848, 3.365, 5.375], [9.21, 2.861, 9.842], [4.233, 8.568, 7.044], [7.962, 9.15, 10.583], [8.107, 2.621, 12.024], [7.244, 10.468, 6.374], [8.555, 5.945, 5.605], [9.135, 7.288, 6.324], [2.989, 3.34, 12.219], [5.354, 2.36, 9.118], [8.223, 7.359, 7.683], [0.26, 7.228, 6.502], [1.817, 6.752, 6.537], [8.934, 8.699, 5.523], [0.862, 0.242, 11.227], [0.282, 0.66, 23.84], [3.926, 4.184, 20.114], [2.876, 2.41, 22.755], [6.748, 9.513, 17.962], [8.124, 5.91, 22.732], [3.148, 3.72, 18.317], [1.76, 4.159, 22.459], [4.475, 3.077, 15.508], [7.005, 4.161, 22.447], [9.132, 4.269, 16.438], [4.247, 2.414, 24.228], [6.689, 9.405, 24.265], [5.541, 0.659, 23.851], [6.227, 0.138, 19.663], [2.877, 5.912, 22.752], [7.328, 1.864, 18.988], [8.122, 9.41, 22.731], [1.433, 2.408, 24.276], [0.48, 4.596, 19.55], [8.368, 2.432, 20.633], [8.27, 3.603, 18.338], [5.542, 4.16, 23.848], [9.491, 2.41, 24.207], [0.286, 4.158, 23.842], [0.387, 3.485, 16.456], [5.384, 2.632, 19.551], [1.092, -0.407, 17.513], [4.286, 0.666, 22.269], [4.287, 7.66, 22.268], [6.69, 5.91, 24.262], [1.432, 5.911, 24.268], [3.411, 9.448, 20.59], [7.006, 7.66, 22.444], [9.533, 0.664, 22.25], [9.148, 5.887, 17.738], [7.588, 3.651, 15.267], [9.534, 7.664, 22.252], [7.533, 9.126, 15.967], [8.642, 0.529, 18.238], [5.543, 7.658, 23.846], [4.624, 2.534, 17.407], [6.69, 2.411, 24.264], [0.285, 7.661, 23.839], [5.234, 5.67, 19.955], [2.875, 9.413, 22.751], [4.246, 9.413, 24.223], [9.413, 5.806, 15.175], [1.431, 9.411, 24.272], [9.756, -0.462, 16.759], [2.866, 5.949, 20.615], [5.854, 4.615, 15.48], [5.907, 7.973, 19.038], [9.492, 5.911, 24.206], [4.246, 5.912, 24.228], [2.916, 7.84, 18.467], [4.154, 7.531, 20.016], [8.566, 8.402, 18.14], [2.996, 9.349, 16.946], [8.257, 5.89, 20.518], [9.224, 4.245, 20.126], [8.123, 2.411, 22.732], [4.327, 0.728, 20.126], [1.758, 0.663, 22.457], [9.534, 4.159, 22.254], [6.29, 1.353, 17.252], [1.761, 7.664, 22.458], [4.284, 4.165, 22.269], [5.639, 4.37, 17.469], [9.49, 9.416, 24.205], [7.005, 0.66, 22.453], [3.046, 2.313, 20.673], [8.649, 7.297, 16.338], [5.342, 7.908, 15.223], [0.214, 7.481, 19.778], [5.008, 9.321, 16.964], [6.733, 6.465, 16.362], [8.169, 0.229, 11.067], [9.674, 0.851, 15.377], [-0.255, 8.343, 15.778], [3.564, 0.85, 18.227], [5.024, 5.956, 14.375], [0.361, 7.282, 13.375], [7.166, 1.067, 14.532], [1.232, 2.088, 14.326], [3.129, 7.82, 15.753], [3.272, 8.642, 12.92], [1.01, 1.967, 18.849], [6.866, 5.971, 18.631], [2.08, 5.638, 16.874]]}, "run_times": ["melt and quench of 2 cells with the learned potential PET-MAD, 64 runs (161 atoms): 4,298 to 8,013 s each on 4 vCPUs (AMD EPYC).", "r²SCAN relaxation, 128 runs (161 atoms): 317 to 2,439 s each on 16 vCPUs (AMD EPYC, Intel Xeon).", "HSE06 single point, 4 runs (161 atoms): 705 to 939 s each on 16 vCPUs (AMD EPYC, Intel Xeon)."]}